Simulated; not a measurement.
{"formula": "Tl2Hg2NiCl8", "space_group": "C2/m", "property": "orbital make-up of the electronic states", "method": {"name": "r²SCAN+U+rVV10 (U = 2.4 eV on Ni), with Löwdin's projections of the states", "program": "our DFT code", "known_error": "In our tests on eleven compounds of Cr to Ni, VASP's U, which acts on other orbitals than our DFT code's, gave the d states 1 to 9 points more of the valence edge, in one made the lowest empty state another band's, and moved the d states' centre up by up to 0.4 eV and the anion's p down by up to 0.6 in the five where those were compared, while another choice of orbitals often changes a share by 10 to 60% of itself."}, "notes": ["Our DFT code projects the states on free atoms' orbitals, made orthogonal by Löwdin's method, and our own script averages over energy, so counts and shares are approximate.", "A shell's centre is the mean energy of the middle 80% of its filled states, over all its element's atoms, and its marks are the means around their 10% and 90% points. Its count includes its share of the bonds, so a formally empty shell has one too.", "Energies are from the valence-band top, and states are counted down to −12 eV, or −17 for Tl 6s, Tl 6p, Hg 5d and Cl 3p. A shell may have gaps between its marks, so its centre is a mean and needn't be a level. Weight in a distant band can pull a mark far out, and the centre too.", "The U lowers the filled states of the shell that it acts on and raises the empty ones, so these figures depend on its size.", "The shares of the highest filled and the lowest empty state are means over any states that are degenerate with them. Those within 0.3 eV can differ, since a flatter band nearby can outweigh that state.", "The rest of the states lies in shells that aren't named, such as most elements' outer s, or in no orbital, as between the atoms. Most metals' empty p shells aren't projected on, so their neighbours' counts and shares take in part of that weight.", "These states are calculated without spin–orbit coupling, which would split Hg 5d and Tl 6p.", "The remaining notes are on the crystal's structure and ground state.", "In our tests on five chlorides and bromides, the gap in r²SCAN with a U was up to 1.5 eV too narrow.", "r²SCAN+U+rVV10 can choose the wrong magnetic order, or give one to a crystal that really has none."], "caution": "The crystal's structure or ground state is in some doubt; see the notes after the results.", "values": {"filled_shells": {"Tl 6s": {"electrons_per_atom": 2.0, "centre_eV": -2.67, "lower_mark_eV": -4.6, "upper_mark_eV": -0.2}, "Tl 6p": {"electrons_per_atom": 0.8, "centre_eV": null, "lower_mark_eV": null, "upper_mark_eV": -1.0}, "Hg 5d": {"electrons_per_atom": 9.9, "centre_eV": -5.99, "lower_mark_eV": -6.8, "upper_mark_eV": -4.4}, "Ni 3d": {"electrons_per_atom": 8.2, "centre_eV": -3.45, "lower_mark_eV": -5.2, "upper_mark_eV": -1.6}, "Cl 3p": {"electrons_per_atom": 5.5, "centre_eV": -2.1, "lower_mark_eV": -4.5, "upper_mark_eV": -0.6}}, "shares_within_0.3_eV_of_the_valence_band_top_percent": {"Cl 3p": 68, "Tl 6s": 22, "Ni 3d": 6, "Tl 6p": 1, "Hg 5d": 1, "the rest": 1}, "shares_within_0.3_eV_of_the_conduction_band_bottom_percent": {"Ni 3d": 80, "Cl 3p": 9, "Tl 6p": 1, "Hg 5d": 1, "the rest": 9}, "shares_of_the_highest_filled_state_percent": {"Cl 3p": 64, "Tl 6s": 28, "Ni 3d": 5, "Tl 6p": 1, "Hg 5d": 1, "the rest": 1}, "shares_of_the_lowest_empty_state_percent": {"Ni 3d": 78, "Cl 3p": 10, "Hg 5d": 1, "Tl 6p": 1, "the rest": 11}}, "structure": {"cell": {"a": 11.332, "b": 6.835, "c": 9.011, "beta": 106.37}, "sites": [["Tl", "4i", 0.4022, 0, 0.1668], ["Hg", "4i", 0.1407, 0, 0.3923], ["Ni", "2a", 0, 0, 0], ["Cl", "4i", 0.0733, 0, 0.7264], ["Cl", "4i", 0.35, 0, 0.5189], ["Cl", "8j", 0.1421, 0.2391, 0.1223]], "relaxed_in": "r²SCAN+U+rVV10 (U = 2.4 eV on Ni)", "starting_structure": "a calculated one, made by putting other elements into a structure from the Materials Project or the Crystallography Open Database and relaxing it with the learned potential PET-OMat"}, "ground_state": {"method": "r²SCAN+U+rVV10", "program": "our DFT code", "energy_above_hull_meV_per_atom": 39, "magnetic_order": "antiferromagnetic"}, "notes_on_the_results": {"notes": ["Part of Tl 6p lies far down, among the s bands, which pull its lower mark down to −14.7 eV, and can pull its centre too, which comes out at −5.33 eV, so neither is given as a value.", "The remaining notes are on the crystal's structure and ground state.", "The crystal's strongest bonds, judged by their lengths, formed layers before its relaxation, and now form a three-dimensional network."]}, "run_times": {"this_property": ["Our DFT code, r²SCAN+U+rVV10 single point with density of states (26 atoms, 36 k-points, 315-point k-mesh for the density of states, spin-polarised): 6.9 min on 16 vCPUs (Intel Xeon)."]}}